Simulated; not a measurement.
{"subject": "Diffusion of one Mo adatom on one layer of pseudomorphic Rh on Ir(111)", "series": ["Adatoms on one layer of pseudomorphic Rh on Ir(111), in which the adatom changes", "Mo adatoms on Ir(111), with a pseudomorphic cap beneath them, in which the cap changes"], "substrate": "The cell has Ir₄₈Rh₁₆ and one adatom, in 10.84 × 10.84 Å at 60°, and is 22.1 Å high. It was cut from the fcc crystal (a = 3.834 Å in r²SCAN+rVV10), with close-packed rows along x, and its lowest 32 atoms are held. The added element's arrangement is a chosen model, begun on the sites that continue the metal's own stacking, and wasn't compared with others, such as mixed, clustered or misfitted ones. The clean slab was relaxed in each semilocal method, also from one random shake, which found nothing lower by over 0.02 eV. No other reconstruction was tried, whatever the real face does.", "method": {"r²SCAN+rVV10": "Plane-wave PAW in the DFT code, with a cutoff of 570 eV (the middle of a smooth one), 3 × 3 k-points centred on Γ, Gaussian smearing of 0.15 eV extrapolated to zero, and a dipole correction. Sites and saddles were run without spin, unless a test of each found a lower magnetic state. Each site and saddle is converged to 0.03 eV/Å on DFT's own forces, and each saddle's DFT curvature along its path is negative or nearly zero, unless a doubt says otherwise. Forces had an SCF tolerance of 1e-6 eV an atom, which is looser than the default. Each energy had the default, and the program's search for lower electronic states.", "PBEsol": "Converged in the same way at its own lattice constant (-0.1%), with a cutoff of 420 eV. Its points began at r²SCAN+rVV10's, and it had no search of its own for other sites or paths.", "RPBE": "Converged in the same way at its own lattice constant (+1.4%), with a cutoff of 420 eV. Its points began at r²SCAN+rVV10's, and it had no search of its own for other sites or paths.", "search": "The learned potential PET-MAD-S v1.6.0 and then PET-OMAD-S v1.0.0, corrected to this case's 13 r²SCAN+rVV10 points, proposed the structures. From 6 unlike places it found 2 sites and traced 2 paths between sites, and 4 exchanges with one surface atom, of which DFT followed the lowest if it came within about 0.6 eV of the hops. Every energy here is DFT's, but which sites a saddle joins, and the stability of each point in other directions, rest on that corrected potential. An exchange that DFT didn't follow can still end far below the adatom's lowest site.", "left_out": "The energies have no zero-point or thermal part, and no spin–orbit coupling. The cell is neutral, and the surface has no defects but those named."}, "known_errors": ["No measurement on a strained, capped, alloyed or partly covered metal was compared. Against 87 measured barriers on flat faces, mostly of metals, r²SCAN+rVV10's median error is 26% (0.08 eV), more often too high than too low, which misses our mark of 20%. Between cases that share an adatom or a substrate and differ by over 0.1 eV, it has the right order in 169 of 186 pairs, with a mean error of 47% of the mean difference. The measurements have errors too, and those of different laboratories sometimes differ severalfold. On the 67 that all three have, the median errors are 25% in r²SCAN+rVV10, 26% in PBEsol and 19% in RPBE.", "Against 26 measured adsorption energies of metal atoms, nearly all on metals, r²SCAN+rVV10's median error is 26% (0.53 eV; always guessing the measured median gives 15%), and it binds too strongly in 21. That misses our mark of 10%.", "A harder search from other starts, begun on another potential, was made for 24 random cases of this sort. It changed none of 31 barriers by over 0.03 eV, and 2 more had a value in only one of the searches. Rearranged structures are only met by chance, and it met one over 0.1 eV below the usual search's lowest in 1 of those cases. In one its lowest site was 1.6 eV (20%) higher.", "In 15 random cases on flat metals, two more layers with a finer k-mesh and more vacuum changed barriers by a mean of 0.01 eV (2% of their mean size) and at most 0.03 eV, and adsorption energies by a mean of 0.04 eV (1% or less of their mean size) and at most 0.14 eV. In 1 case the larger cell gave no barrier. In one more the two cells' lowest sites were unlike structures, 2.8 eV apart.", "In 11 random cases on flat metals, a wider cell changed barriers by a mean of 0.01 eV (3% of their mean size) and at most 0.07 eV, and adsorption energies by a mean of 0.04 eV (1% of their mean size) and at most 0.11 eV. In one more the two cells' lowest sites were unlike structures, 1.1 eV apart."], "meanings": "An adsorption energy is from the clean slab and the free atom, and is negative where the atom binds. A barrier for hopping is the highest saddle on the lowest route that was found from the adatom's lowest site to a copy of it, less that site's energy. A structure counts as rearranged, and not as a site, if an atom of the slab has left its place, or if the adatom lies over 2 Å below where it would touch the slab from above (by covalent radii).", "doubts": ["Some of these results are doubtful; see the notes after them."], "energies_eV": {"barrier for hopping, in the easiest direction": {"r²SCAN+rVV10": 0.51, "PBEsol": 0.505, "RPBE": 0.472}, "adsorption energy": {"r²SCAN+rVV10": -4.47, "PBEsol": -5.509, "RPBE": -4.176}}, "agreement_between_methods": ["The barrier for hopping spans 0.038 eV among these 3 methods, or 8% of their mean size.", "The adsorption energy spans 1.333 eV among these 3 methods, or 28% of their mean size.", "They agree on the sign of each energy that more than one of them gives."], "rates_per_second": {"about": "At 25, 100, 250 and 400 °C, for crossing one copy of that saddle from the site that its barrier counts from, by transition-state theory with no tunnelling or recrossing. Every method takes r²SCAN+rVV10's prefactors, which treat the adatom alone, on a held slab, as a quantum harmonic oscillator. The prefactors haven't been checked against measurements, and an error of 0.1 eV in a barrier changes a rate 49-fold at 25 °C and 5.6-fold at 400 °C.", "hopping, in the easiest direction": {"prefactor": "3.5e12, 3.5e12, 3.5e12, 3.5e12 (from vibrations of 4.2, 4.2 and 7.3 THz at the site, and 5.2 and 7.2 THz across the saddle)", "r²SCAN+rVV10": "8.3e3, 4.5e5, 4.2e7, 5.2e8", "PBEsol": "1.0e4, 5.2e5, 4.7e7, 5.7e8", "RPBE": "3.7e4, 1.5e6, 9.8e7, 1.0e9", "fastest_over_slowest": "4.4, 3.3, 2.3, 1.9"}}, "routes_in_r²SCAN+rVV10": {"barrier for hopping, in the easiest direction": "Routes of this height span the whole plane. On the corrected potential one of them has 2 moves, of 1.6 and 1.6 Å, and advances by (-1.4, -2.4) Å."}, "sites_and_saddles_in_r²SCAN+rVV10": {"lowest site": {"place": "an hcp hollow (above an atom of the second layer)", "nearest_neighbours_A": "3 Rh at 2.29", "height_over_the_clean_slab's_outermost_atom_A": 1.63, "most_displaced_atom_of_the_slab": "Rh, by 0.15 Å", "adatom's_Bader_charge_e": 0.74, "adatom's_Hirshfeld_moment_muB": 0.0, "change_in_the_work_function_eV": -0.79, "atoms_around_the_adatom_A": "Mo 0.00 0.00 0.00; Rh 1.46 0.84 -1.54; Rh -1.47 0.85 -1.54; Rh 0.00 -1.69 -1.54; Rh 0.00 3.16 -1.61; Rh 2.73 -1.58 -1.61; Rh -2.73 -1.58 -1.61; Ir 0.00 0.00 -3.78"}, "saddle of the hop": {"energy_over_the_lowest_site_eV": 0.51, "place": "a bridge", "nearest_neighbours_A": "2 Rh at 2.22, 1 Rh at 2.66", "height_over_the_clean_slab's_outermost_atom_A": 1.66, "most_displaced_atom_of_the_slab": "Rh, by 0.20 Å", "adatom's_Bader_charge_e": 0.71, "adatom's_Hirshfeld_moment_muB": 0.0, "change_in_the_work_function_eV": -0.77, "adatom's_rough_share_of_the_motion_along_the_path": 0.86, "atoms_around_the_adatom_A": "Mo 0.00 0.00 0.00; Rh 1.54 -0.10 -1.60; Rh -1.54 -0.10 -1.60; Rh 0.00 2.18 -1.52; Rh 0.00 -2.44 -1.58; Ir 0.00 -0.91 -3.81; Rh 2.76 2.25 -1.65; Rh -2.76 2.25 -1.65; Rh 2.74 -2.49 -1.66; Rh -2.74 -2.49 -1.66"}, "other site 1": {"energy_over_the_lowest_site_eV": 0.274, "place": "an fcc hollow (above no atom of the second layer)", "nearest_neighbours_A": "3 Rh at 2.28", "height_over_the_clean_slab's_outermost_atom_A": 1.69, "most_displaced_atom_of_the_slab": "Rh, by 0.18 Å", "adatom's_Bader_charge_e": 0.75, "adatom's_Hirshfeld_moment_muB": 0.0, "change_in_the_work_function_eV": -0.75, "atoms_around_the_adatom_A": "Mo 0.00 0.00 0.00; Rh 0.00 1.68 -1.55; Rh 1.45 -0.84 -1.55; Rh -1.45 -0.84 -1.55; Rh 2.75 1.59 -1.67; Rh -2.75 1.59 -1.67; Rh 0.00 -3.17 -1.67; Ir -1.35 0.78 -3.84; Ir 0.00 -1.56 -3.84; Ir 1.35 0.78 -3.84"}}, "clean_surface": {"work_function_eV": {"r²SCAN+rVV10": 5.22, "PBEsol": 5.27, "RPBE": 4.94}, "top_layer's_d_band_centre_from_the_Fermi_level_eV": {"r²SCAN+rVV10": {"Rh": -1.93}}}, "free_atom": {"moment_muB": {"r²SCAN+rVV10": 6.0, "PBEsol": 6.0, "RPBE": 6.0}}, "notes_on_the_results": {"doubts": ["For the lowest site and saddle of the hop, the program warned in r²SCAN+rVV10 that it couldn't rule out a lower magnetic state."]}, "run_times": ["r²SCAN+rVV10 relaxation of a bulk metal in the DFT code (1 atoms): 12 s on 8 vCPUs (AMD EPYC).", "r²SCAN+rVV10 relaxation of a clean slab (64 atoms): 1,417 s on 16 vCPUs (AMD EPYC).", "search for sites and paths on the learned potential PET-MAD-S v1.6.0 (65 atoms): 221 s on 8 vCPUs (AMD EPYC).", "r²SCAN+rVV10 single points that steer the search in the DFT code, 2 runs (65 atoms): 386 to 1,118 s each on 16 vCPUs (AMD EPYC, Intel Xeon).", "search for sites and paths on the learned potential PET-OMAD-S v1.0.0, corrected to the DFT points so far, 2 runs (65 atoms): 80 to 94 s each on 8 vCPUs (AMD EPYC).", "r²SCAN+rVV10 points that settle a minimum, and its search for lower states, in the DFT code, 2 runs (65 atoms): 2,617 to 3,947 s each on 16 vCPUs (Intel Xeon).", "r²SCAN+rVV10 points that settle a saddle, and its search for lower states, in the DFT code (65 atoms): 1,945 s on 16 vCPUs (AMD EPYC).", "r²SCAN+rVV10 single point of a clean slab, with the search for lower states, in the DFT code (64 atoms): 2,168 s on 16 vCPUs (AMD EPYC).", "r²SCAN+rVV10 states of a free atom in the DFT code (1 atoms): 34 s on 8 vCPUs (AMD EPYC).", "r²SCAN+rVV10 single points for the adatom's vibrations in the DFT code, 2 runs (65 atoms): 317 to 318 s each on 16 vCPUs (AMD EPYC).", "PBEsol relaxation of a bulk metal in the DFT code (1 atoms): 8 s on 8 vCPUs (AMD EPYC).", "PBEsol relaxation of a clean slab, 2 runs (64 atoms): 15 to 188 s each on 16 vCPUs (AMD EPYC).", "PBEsol single point of a clean slab, with the search for lower states, in the DFT code (64 atoms): 197 s on 16 vCPUs (AMD EPYC).", "PBEsol states of a free atom in the DFT code (1 atoms): 10 s on 8 vCPUs (AMD EPYC).", "PBEsol points that settle a minimum, and its search for lower states, in the DFT code, 2 runs (65 atoms): 217 to 267 s each on 16 vCPUs (AMD EPYC).", "PBEsol points that settle a saddle, and its search for lower states, in the DFT code (65 atoms): 324 s on 16 vCPUs (Intel Xeon).", "RPBE relaxation of a bulk metal in the DFT code (1 atoms): 9 s on 8 vCPUs (AMD EPYC).", "RPBE relaxation of a clean slab, 2 runs (64 atoms): 16 to 224 s each on 16 vCPUs (AMD EPYC).", "RPBE single point of a clean slab, with the search for lower states, in the DFT code (64 atoms): 403 s on 16 vCPUs (Intel Xeon).", "RPBE states of a free atom in the DFT code (1 atoms): 9 s on 8 vCPUs (AMD EPYC).", "RPBE points that settle a minimum, and its search for lower states, in the DFT code, 2 runs (65 atoms): 227 to 488 s each on 16 vCPUs (AMD EPYC, AMD EPYC 9755).", "RPBE points that settle a saddle, and its search for lower states, in the DFT code (65 atoms): 529 s on 16 vCPUs (Intel Xeon)."]}